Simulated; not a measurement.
{"fragment": "CH2C(O)O", "formula": "C2H2O2", "face": "Cu(111)", "about": "Part of a network of reactions for the thermal atomic layer deposition of Cu on itself. The slab was cut from the crystal at rev-vdW-DF2's lattice (a = 3.608 Å), and is 6.2 Å thick, with its lowest 50% of atoms held. In rev-vdW-DF2's tests of this slab with Cl, CO and an adatom, a finer k-mesh than the energies' moved an energy of adsorption by up to 0.02 eV (1.4%), a wider cell (where the site was the same) by 0.03 eV (2.2%), and more held layers by 0.04 eV (3.0%), where the percentages are of those energies' mean size.", "method": "Plane-wave PAW DFT. rev-vdW-DF2 made the structures and vibrations, from starts that learned potentials proposed, and r²SCAN+rVV10, optB88-vdW and RPBE are single points on those structures. optB88-vdW is close kin to rev-vdW-DF2, so their agreement shows little, and RPBE has no dispersion, so it binds large fragments too weakly. A star marks what is adsorbed. Each fragment is alone in its cell on a clean face, where a film that grows is crowded and rough. Energies are electronic, with no zero-point energy unless they say so. The slab is Cu64, with its lowest 32 atoms held, in a cell of 0.90 nm² by 22.5 Å, with a dipole correction. Its k-mesh is 2×2 shifted for structures and 4×4 shifted for energies, which are extrapolated from a Gaussian smearing of 0.2 eV. Each energy had a search for lower electronic states. rev-vdW-DF2's also tested for a magnet, and the other methods have spin only where it found one. Free molecules and solids were relaxed in rev-vdW-DF2 too, in cells and meshes of their own, and each method has one cutoff for them and the slab. Atoms count as bonded within 1.22 times the sum of their covalent radii plus 0.1 Å, and hollows of different stacking aren't told apart. Wavenumbers are with the slab held still, so by the reduced mass the stretch of a bond to one of its atoms is too low, by up to about half where that atom is much the lighter.", "search": "The learned potential PET-MAD relaxed 112 starts, which were made by docking it at random sites. It then tried 64 changes to the lowest. Another learned potential relaxed 144 more starts. DFT relaxed 5 of the proposed structures.", "known_errors": ["Against 9 binding energies of H, O and small molecules on Ru, Rh and Ir, derived from measurements, the mean absolute error was 0.33 eV (29% of the mean size) in rev-vdW-DF2, 0.49 (43%) in r²SCAN+rVV10, 0.33 (29%) in optB88-vdW and 0.29 (25%) in RPBE. In rev-vdW-DF2, all of them were too strong. RPBE's error is mostly that of NH₃ and two alkanes, which it binds too weakly or not at all. In rev-vdW-DF2, 7 differences between them of over 0.2 eV (0.61 on average) were 25% off, and 100% had the right sign. So rev-vdW-DF2 missed our pass mark (0.2 eV and 25%, with differences under 50% off and 85% right in sign). Trends between faces are barely tested. No measured case had a halogen, a precursor or a large ligand, or was on Mo or a compound.", "A random 75 early fragments were searched again, about three times as hard and from another seed. In rev-vdW-DF2 that found a state over 0.1 eV lower (3% of a mean formation energy) in 6 of them, by at most 0.8 eV. The larger ones among them had had about 50 to 65 starts on PET-MAD, where later ones have 112."], "formation_energy_eV": {"reaction": "2 CH4(g) + 2 H2O(g) → CH2C(O)O* + 5 H2(g)", "rev-vdW-DF2": 3.09, "r²SCAN+rVV10": 3.0, "optB88-vdW": 2.95, "RPBE": 4.45, "range": "1.50 eV, 44% of their mean size (0.14 eV without RPBE)", "signs": "agree"}, "in_rev-vdW-DF2": {"bonded": "C to 1 Cu (×2); O to 2 Cu; O to 1 Cu", "bonds_to_the_slab_Å": {"C1–Cu(s)": [2.13], "C4–Cu(s)": [2.21], "O5–Cu(s)": [2.03, 2.17], "O6–Cu(s)": [2.01]}, "own_bonds_Å": {"C1–H2": 1.09, "C1–H3": 1.09, "C1–C4": 1.44, "C4–O5": 1.33, "C4–O6": 1.29}, "bader_charge_e": -1.0, "bader_charges_e": {"C1": -0.18, "H2": 0.04, "H3": 0.05, "C4": 1.31, "O5": -1.1, "O6": -1.12}, "work_function_eV": {"clean": 5.02, "with_it": 5.12}, "d_band_centre_of_the_bonded_atoms_when_clean_eV": -2.44, "largest_move_of_a_slab_atom_Å": 0.21, "wavenumbers_cm-1": "75 95 134 258 272 296 465 613 687 717 859 922 988 1203 1320 1410 3023 3113", "poses_and_their_eV_above_it_on_the_structures_mesh": [["C to 1 Cu (×2); O to 2 Cu; O to 1 Cu", 0.0], ["C to 1 Cu (×2); O to 1 Cu; O to 2 Cu", 0.0], ["C to 1 Cu (×2); O to 1 Cu; O to 2 Cu", 0.02], ["C to 1 Cu (×2); O to 2 Cu; O to 1 Cu", 0.09], ["C to 1 Cu (×2); O to 2 Cu; O to 1 Cu", 0.11]], "structure_Å": "C1 0.00 0.00 2.08; H2 -0.82 0.66 2.40; H3 0.97 0.22 2.52; C4 -0.32 -1.40 1.93; O5 -1.58 -1.72 1.63; O6 0.59 -2.31 1.96; Cu(s) 0.04 -0.39 -0.01; Cu(s) -1.41 -2.92 0.01; Cu(s) -2.60 -0.60 0.08; Cu(s) 1.23 -2.81 0.12"}, "run_times": ["a search for a fragment's poses with the learned potential PET-MAD (70 atoms): 574 s on 16 vCPUs (Intel Xeon).", "relaxations with a learned potential, and not DFT (70 atoms): 14 s on one shared H100.", "rev-vdW-DF2 relaxation of a slab, 6 runs (64 to 70 atoms): 33 to 371 s each on 16 vCPUs (AMD EPYC, Intel Xeon).", "rev-vdW-DF2 single point on a slab, with a search for lower electronic states, 3 runs (64 to 70 atoms): 61 to 451 s each on 16 vCPUs (AMD EPYC, Intel Xeon).", "r²SCAN+rVV10 single point on a slab, with a search for lower electronic states, 2 runs (64 to 70 atoms): 130 to 156 s each on 16 vCPUs (AMD EPYC).", "optB88-vdW single point on a slab, with a search for lower electronic states, 2 runs (64 to 70 atoms): 51 to 123 s each on 16 vCPUs (AMD EPYC, Intel Xeon).", "RPBE single point on a slab, with a search for lower electronic states, 2 runs (64 to 70 atoms): 42 to 67 s each on 16 vCPUs (AMD EPYC).", "rev-vdW-DF2 force constants of an adsorbate by finite differences in the DFT code (70 atoms): 402 s on 16 vCPUs (AMD EPYC)."]}